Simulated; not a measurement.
{"material": "amorphous Zr₄₃Ta₃₄Hf₂₃ oxide", "nominal_atomic_percent": {"Hf": 7.26, "O": 68.45, "Ta": 10.73, "Zr": 13.56}, "how_its_cells_were_made": "The learned potential PET-MAD-S 1.6 cooled 6 melts of about 100 atoms (starting temperature 4300 to 4500 K) at 96 to 99 K/ps, with its pressure corrected to DFT's, to 45% of their starting temperature, and then to 300 K in a few ps. VASP, in r²SCAN+rVV10 without spin, then relaxed each glass's atoms and volume at 0 K. Springs kept the hot anions from pairing. So fast a quench leaves more disorder than a real glass has, and the composition may really crystallise or unmix.", "cell": "Number 1 of 6. One cell's values scatter about the glass's.", "atoms_in_the_cell": {"Hf": 7, "O": 67, "Ta": 10, "Zr": 14}, "structure": {"method": "A learned potential's quench, last relaxed in r²SCAN+rVV10 by our DFT code.", "cubic_cell_side_angstrom": 10.82, "positions_angstrom": {"Hf": [[9.07, 3.63, 1.07], [3.49, 7.29, 2.79], [3.24, 5.02, 10.43], [0.62, 8.28, 1.31], [8.48, 0.38, 2.35], [9.98, 9.11, 4.24], [10.73, 6.21, 8.79]], "O": [[3.12, 2.95, 9.77], [8.92, 7.22, 7.62], [1.05, 7.8, 8.1], [7.12, 8.4, 1.3], [8.79, 3.72, 3.19], [4.08, 6.35, 0.89], [10.32, 7.36, 10.63], [2.8, 8.96, 1.96], [7.86, 1.83, 5.68], [10.45, 4.24, 7.91], [3.56, 7.64, 4.84], [1.63, 0.76, 1.25], [5.86, 4.1, 3.36], [7.11, 3.71, 1.15], [0.0, 2.76, 5.62], [9.89, 0.6, 4.06], [7.69, 8.28, 9.69], [5.69, 3.04, 5.55], [5.64, 8.98, 4.15], [9.87, 1.76, 1.66], [8.97, 10.21, 0.59], [10.41, 5.02, 1.87], [0.34, 1.91, 9.84], [4.62, 3.89, 1.02], [2.0, 3.05, 7.29], [2.73, 0.31, 9.4], [8.23, 4.81, 5.29], [8.38, 7.26, 4.81], [8.12, 9.65, 3.49], [0.32, 6.1, 6.67], [2.66, 5.34, 6.11], [1.13, 2.88, 3.05], [3.16, 5.23, 3.34], [8.56, 2.45, 10.28], [6.79, 0.38, 1.2], [4.58, 0.37, 5.58], [7.81, 6.04, 2.22], [10.2, 9.97, 8.71], [1.68, 5.63, 9.39], [7.47, 5.01, 7.87], [4.79, 4.69, 9.09], [9.29, 1.68, 7.92], [4.17, 0.85, 1.9], [6.62, 10.43, 6.83], [5.48, 1.8, 10.44], [5.74, 5.82, 5.79], [3.12, 3.01, 4.93], [7.61, 10.7, 9.21], [9.19, 5.02, 10.16], [6.54, 8.0, 6.91], [1.58, 6.74, 2.16], [9.38, 9.85, 6.14], [3.08, 9.05, 7.04], [6.69, 2.46, 8.07], [0.08, 9.87, 2.5], [1.56, 9.2, 10.54], [6.59, 5.98, 10.76], [1.77, 0.53, 4.32], [0.77, 8.29, 4.99], [5.44, 6.66, 2.92], [4.32, 1.78, 7.59], [7.11, 1.74, 3.17], [1.95, 4.18, 0.88], [0.45, 5.09, 4.38], [9.86, 7.59, 2.72], [1.23, 0.63, 7.26], [4.98, 9.65, 10.55]], "Ta": [[7.33, 3.26, 4.36], [1.85, 1.92, 8.85], [6.82, 9.76, 10.73], [6.07, 1.38, 6.56], [1.42, 4.69, 2.53], [7.45, 6.28, 6.52], [5.85, 5.31, 1.5], [5.02, 2.86, 9.04], [0.9, 4.34, 6.25], [0.73, 1.06, 2.8]], "Zr": [[8.22, 9.15, 7.77], [7.06, 7.92, 3.28], [8.65, 3.56, 8.59], [9.43, 5.7, 3.67], [4.3, 4.65, 4.95], [2.77, 1.35, 5.81], [8.33, 6.92, 0.27], [9.92, 1.06, 6.16], [3.23, 10.43, 0.63], [4.93, 9.08, 5.94], [1.98, 7.4, 6.2], [9.48, 0.64, 9.91], [1.43, 9.64, 8.55], [5.6, 2.12, 1.65]]}}, "density": {"method": "The volume that VASP's r²SCAN+rVV10 gave after the learned potential's quench.", "known_error": "It was 4% from the measured density (root mean square) in 45 oxide glasses and dense films.", "g_per_cm3": 7.09}, "thermal_conductivity": {"method": "Calculated by the harmonic theory of Allen and Feldman, in r²SCAN+rVV10 without spin, by our plane-wave PAW DFT code. That relaxed the cell's atoms again at its volume, to 0.003 eV/Å, and found its force constants by perturbation theory, at 500 eV and Γ. They were interpolated to 4×4×4 wavevectors, with the long-ranged forces of the Born charges. A mode's diffusivity sums its couplings to the others by the heat flux, and we gave that sum's delta function a Gaussian's standard deviation of 1.1 meV, which is four spacings of the lower half of the modes. The modes have Bose–Einstein statistics, and the structure is frozen at every temperature. Anharmonicity, the long free paths of sound waves, any electrons' heat and a film's interfaces are left out.", "known_error": "It usually reads low, and it failed its check on films. For about 55 bulk oxide glasses at room temperature, it gave a median 0.8 of the measured value, and 0.65 to 1.1 for eight in ten. About a quarter of those were measured as diffusivities, which we multiplied by our own heat capacities. For 19 oxide and nitride films the median was 0.8 too, but that range was 0.5 to 1.6, and it predicted the changes between one laboratory's films no better than assuming none. In–Zn and In–Ga–Zn oxides read 0.45 to 0.75, and no oxide of Hf or Zr could be checked. Other temperatures are nearly unchecked, and the cold values can be much lower still, as Si₃N₄'s was at 100 K.", "at_300_k_w_per_m_k": 0.828, "along_x_y_and_z_at_300_k_w_per_m_k": [0.828, 0.888, 0.768], "by_temperature_w_per_m_k": {"100 K": 0.406, "150 K": 0.564, "200 K": 0.681, "250 K": 0.766, "300 K": 0.828, "400 K": 0.907, "500 K": 0.951, "600 K": 0.978}}, "dielectric_response": {"method": "Perturbation theory in r²SCAN+rVV10 by our DFT code, on a shifted 2×2×2 mesh, with the ions' part from the harmonic modes at Γ. One soft mode can dominate that part in a cell.", "known_error": "These weren't themselves checked against measurements. In 356 oxide cells both constants were a median 2% above those of a method in VASP, whose static constant erred by about 25% against measured oxides. That one was 1.6 to 1.8 times too high for five of nine films with much La or Zr, and only 0.4 to 0.6 of the four highest measured constants, those of Nb₂O₅, SrTa₂O₆, LaLuO₃ and a bismuth borate.", "electronic_dielectric_constant": 4.48, "static_dielectric_constant": 21.7, "mean_born_charges_e": {"Hf": 5.15, "O": -2.53, "Ta": 5.88, "Zr": 5.33}}, "run_times": ["r²SCAN+rVV10 relaxation, perturbation theory with a field and Allen–Feldman sums in our DFT code (98 atoms): 445 s on 16 vCPUs (AMD EPYC)."]}